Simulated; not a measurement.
{"material": "amorphous SiO₂/largely crystalline HfO₂ with an oxide layer of 75% Sm and 25% P", "family": "dipole layers between amorphous silica and largely crystalline hafnia", "design": {"dopant": "Sm", "codopant": "P", "share": 25}, "added_cations_1e14_per_cm2": {"P": 1.81, "Sm": 5.44}, "method": "Learned potentials made this structure. NEP89 quenched the two films, and PET-MAD relaxed them, and then, with every mass set to 25 u, melted the middle of the stack at 5000 K, held it at 3200 K for 4.5 ps, cooled it to 1400 K in 9 ps and then to 100 K, and relaxed it. r²SCAN in our DFT code at 500 eV (PAW, Γ point, dipole correction) then relaxed it for up to 12 steps, towards 0.12 eV/Å. Atoms tagged 0 stayed where the potentials put them, and those tagged 2 moved as one body. The undoped stacks' and crystalline oxides' values were calculated beforehand in our DFT code, with the same PAW files. A threshold shift is the vacuum step of a blank, which is the same stack with a layer of HfO₂, less this stack's. The learned potential is poor for open 4f shells, so it melted Y in place of Sm, and only the DFT relaxation tells the two apart. There Sm is trivalent, with its 4f electrons held in the core, so their levels are left out of the gap. In trials with P alone, no chain of bonds joined the silica to the hafnia in 3 of 16 cells. The shift of such a cell is that of two separate faces with the oxide between them, and not of a bonded gate stack.", "check_against_measurements": "This method missed its check: for six elements, differences between mean shifts were 0.32 V off, where 0.25 was allowed and predicting no change gives 0.44. That supports a large change's direction, and not its size. The other quantities are unchecked. No measured shift was compared for P. No measured shift was compared for Sm.", "limits": "There is no silicon channel, gate metal or fixed charge, and the layer was put at the interface by hand. The potentials have no explicit long-range electrostatics. PET-MAD's energies favour large dipoles more than r²SCAN's do, so it probably exaggerates differences between layers. The slab's free faces can set its gap. The melt's height is fixed by an assumed volume for each oxide, which the added thickness mostly repeats.", "note": "This is one small glass. Its step scatters from glass to glass by 0.6 to 1.2 V, depending on the layer, so only the mean of many is a prediction. A state's shares are as our DFT code divides it among the atoms, and another division would give other shares.", "caution": "Some of these results are doubtful; see the notes after them.", "zero_of_the_shifts": "The blank only adds HfO₂ to HfO₂, which should shift nothing, yet its vacuum step lies 0.26 ± 0.05 V from that of the stack with no layer, for an unknown cause. So the zero of these shifts is unsure by about that much, and those from the blank were mostly more negative than the measured ones.", "threshold_shift_of_all_cells_V": {"mean": -0.531, "standard_error": 0.08, "cells": 126, "mean_from_the_stack_with_no_layer": -0.278}, "r2SCAN": {"vacuum_step_hafnia_less_silica_eV": -1.736, "slab_gap_eV": 3.895, "highest_filled_state_shares": {"Si": 0.01, "O": 0.95, "Hf": 0.01, "Sm": 0.02, "P": 0.0}, "lowest_empty_state_shares": {"Si": 0.0, "O": 0.39, "Hf": 0.61, "Sm": 0.0, "P": 0.0}, "threshold_shift_V": -0.356, "largest_force_left_eV_per_angstrom": 0.33, "dopants": {"P": {"effective_coordination_number": 3.97, "oxygen_bond_angstrom": 1.536, "share_of_its_oxygens_on_Si": 0.12, "share_of_its_oxygens_on_Hf": 0.38}, "Sm": {"effective_coordination_number": 5.27, "oxygen_bond_angstrom": 2.325, "share_of_its_oxygens_on_Si": 0.37, "share_of_its_oxygens_on_Hf": 0.48}}, "Si_O_Si_bridges": 44, "oxygens_on_one_Si": 8, "O_O_bonds": 0}, "structure_from_the_learned_potentials": {"cell_angstrom": [10.5, 10.5, 30.0], "elements": "Si O Si Si Si O O O O Si O O Si O O O O O Si O O Si O O Si Si O Si O Si O O O O Si O O Si O Si O O O Si Si O Si Si Si O Si O O O Si O O O O O O O O Si O O O O O Si O O O Hf Hf Hf Hf Hf Hf O Hf O Hf O O O O O Hf Hf O O O O Hf O O O Hf O O O O O Hf O O O O Hf Hf Hf Hf O O O O O O O O Hf O Hf O O O Hf O O O O Hf O O O O Hf O Hf O O Hf O O Sm O P O Sm Sm Sm O O O O O O O P O O O O Sm Sm", "tags": "1111011000111011111000110010011000100100011110010011110001100100001101111212212111112121222112222111121212112122121122111121122111221122222212221111111111111111111111", "positions_angstrom": [[8.442, 8.661, 11.652], [9.223, 10.034, 12.117], [6.247, 7.402, 13.349], [2.314, 7.411, 9.903], [8.864, 7.868, 6.638], [10.228, 1.998, 12.08], [1.734, 6.092, 10.756], [5.533, 2.681, 6.976], [7.373, 4.471, 6.336], [2.384, 2.802, 9.191], [3.197, 10.098, 13.318], [9.216, 3.803, 10.478], [6.054, 5.02, 11.859], [10.433, 10.126, 8.867], [4.606, 10.071, 10.934], [8.728, 1.131, 10.085], [9.445, 7.753, 10.703], [3.245, 1.655, 9.962], [8.163, 7.475, 9.67], [9.747, 3.645, 5.687], [7.304, 3.575, 8.78], [9.928, 2.061, 6.067], [5.4, 6.448, 12.354], [0.486, 7.102, 13.045], [4.35, 5.27, 9.096], [6.373, 3.944, 7.486], [2.209, 8.554, 11.046], [0.784, 9.171, 7.854], [3.167, 4.187, 8.976], [2.382, 4.602, 14.7], [3.022, 3.165, 14.59], [6.188, 0.344, 5.957], [8.029, 0.079, 7.802], [1.421, 7.861, 8.54], [0.039, 3.395, 11.27], [2.064, 2.247, 7.728], [4.922, 0.519, 8.31], [6.053, 2.086, 12.142], [10.311, 8.581, 6.718], [8.949, 4.845, 6.468], [3.718, 6.763, 9.175], [2.552, 5.501, 13.333], [7.832, 7.865, 12.916], [8.476, 4.54, 9.293], [4.647, 0.842, 9.894], [1.906, 10.106, 7.171], [2.13, 1.106, 6.595], [8.917, 1.124, 11.683], [5.07, 1.144, 6.81], [5.334, 5.141, 7.827], [4.624, 10.044, 12.573], [5.476, 8.838, 13.272], [5.781, 1.802, 10.557], [7.795, 5.926, 9.764], [7.746, 10.481, 6.197], [3.649, 1.097, 6.011], [9.071, 6.394, 5.963], [5.306, 4.912, 10.388], [7.606, 5.133, 12.314], [9.815, 1.931, 7.696], [0.899, 1.515, 5.596], [5.24, 1.002, 13.053], [9.45, 4.824, 8.025], [9.256, 0.728, 8.635], [8.181, 7.773, 8.123], [7.981, 8.925, 5.757], [5.617, 3.574, 12.552], [7.629, 1.729, 12.4], [8.751, 1.072, 5.48], [1.336, 5.914, 12.318], [7.269, 8.622, 10.485], [1.15, 3.094, 10.17], [8.96, 3.906, 20.218], [7.033, 9.122, 24.091], [8.578, 7.654, 19.084], [8.783, 6.538, 22.992], [5.28, 1.287, 22.99], [3.42, 5.055, 20.33], [5.281, 6.536, 22.994], [9.052, 2.268, 17.146], [7.122, 5.026, 20.314], [8.961, 9.14, 20.394], [10.295, 3.758, 16.612], [3.347, 1.148, 18.841], [1.78, 10.417, 24.461], [7.435, 6.013, 18.557], [0.036, 5.13, 22.513], [1.875, 6.418, 20.781], [0.032, 9.125, 24.092], [1.781, 6.537, 22.997], [0.028, 10.379, 22.508], [1.734, 9.094, 20.786], [3.772, 3.543, 19.075], [3.529, 10.374, 22.506], [0.032, 3.873, 24.094], [7.032, 2.4, 22.702], [1.779, 2.723, 24.518], [5.27, 5.841, 20.761], [8.475, 2.276, 19.089], [4.85, 6.917, 16.975], [0.436, 4.241, 18.405], [8.783, 7.974, 24.519], [6.914, 0.894, 18.69], [5.281, 10.415, 24.463], [7.086, 10.251, 20.386], [0.032, 7.655, 22.702], [8.72, 6.366, 20.847], [4.706, 0.678, 16.73], [8.779, 10.416, 24.467], [3.398, 10.372, 20.392], [8.783, 1.287, 22.992], [3.532, 9.123, 24.09], [0.13, 10.346, 20.36], [1.781, 7.977, 24.52], [5.27, 0.629, 20.85], [6.61, 6.478, 14.614], [7.033, 10.373, 22.506], [3.531, 7.649, 22.705], [5.604, 3.523, 16.827], [6.698, 8.67, 19.24], [3.76, 8.842, 19.156], [5.178, 2.221, 18.154], [0.031, 2.407, 22.699], [1.812, 2.494, 19.026], [0.007, 6.869, 19.013], [7.032, 7.65, 22.703], [8.778, 5.165, 24.464], [1.847, 7.927, 19.104], [8.643, 1.104, 20.821], [9.035, 8.845, 17.476], [5.282, 2.723, 24.516], [3.528, 5.122, 22.51], [0.082, 5.19, 20.252], [6.621, 3.312, 19.404], [7.029, 5.124, 22.508], [3.53, 2.4, 22.703], [5.279, 5.164, 24.466], [3.53, 3.872, 24.094], [8.783, 2.724, 24.52], [1.779, 1.289, 22.988], [0.825, 9.582, 18.535], [5.282, 7.974, 24.517], [7.032, 3.871, 24.092], [1.781, 5.166, 24.473], [6.947, 8.686, 16.151], [6.636, 5.349, 16.499], [2.466, 7.777, 16.932], [8.465, 8.797, 15.993], [3.022, 6.075, 18.498], [8.956, 5.901, 13.908], [3.104, 1.134, 15.183], [0.038, 0.309, 16.789], [0.801, 4.591, 15.083], [3.112, 5.449, 15.988], [0.314, 4.595, 12.325], [1.277, 10.429, 15.027], [1.784, 1.172, 20.848], [8.691, 4.758, 15.845], [8.927, 10.113, 15.389], [3.365, 6.552, 17.036], [9.103, 7.584, 15.337], [1.376, 2.214, 16.919], [1.684, 3.888, 20.557], [10.457, 1.459, 19.106], [5.336, 9.186, 17.509], [1.247, 9.225, 13.013]]}, "structure_after_r2SCAN": {"cell_angstrom": [10.5, 10.5, 30.0], "elements": "Si O Si Si Si O O O O Si O O Si O O O O O Si O O Si O O Si Si O Si O Si O O O O Si O O Si O Si O O O Si Si O Si Si Si O Si O O O Si O O O O O O O O Si O O O O O Si O O O Hf Hf Hf Hf Hf Hf O Hf O Hf O O O O O Hf Hf O O O O Hf O O O Hf O O O O O Hf O O O O Hf Hf Hf Hf O O O O O O O O Hf O Hf O O O Hf O O O O Hf O O O O Hf O Hf O O Hf O O Sm O P O Sm Sm Sm O O O O O O O P O O O O Sm Sm", "tags": "1111011000111011111000110010011000100100011110010011110001100100001101111212212111112121222112222111121212112122121122111121122111221122222212221111111111111111111111", "positions_angstrom": [[8.298, 8.655, 11.644], [9.046, 10.054, 12.064], [6.118, 7.352, 13.317], [2.32, 7.403, 9.854], [8.864, 7.868, 6.638], [10.186, 1.974, 12.061], [1.62, 6.107, 10.618], [5.533, 2.681, 6.976], [7.373, 4.471, 6.336], [2.384, 2.802, 9.191], [3.123, 10.15, 13.133], [9.202, 3.775, 10.45], [5.957, 4.97, 11.833], [10.433, 10.126, 8.867], [4.63, 10.05, 10.854], [8.691, 1.154, 10.062], [9.353, 7.795, 10.704], [3.238, 1.653, 9.967], [8.096, 7.473, 9.66], [9.747, 3.645, 5.687], [7.304, 3.575, 8.78], [9.928, 2.061, 6.067], [5.323, 6.419, 12.26], [0.337, 7.147, 12.895], [4.35, 5.27, 9.096], [6.373, 3.944, 7.486], [2.263, 8.532, 10.991], [0.784, 9.171, 7.854], [3.167, 4.187, 8.976], [2.131, 4.63, 14.423], [2.626, 3.178, 14.111], [6.188, 0.344, 5.957], [8.029, 0.079, 7.802], [1.421, 7.861, 8.54], [0.021, 3.367, 11.235], [2.064, 2.247, 7.728], [4.922, 0.519, 8.31], [5.999, 2.087, 12.138], [10.311, 8.581, 6.718], [8.949, 4.845, 6.468], [3.718, 6.763, 9.175], [2.444, 5.662, 13.195], [7.71, 7.839, 12.908], [8.468, 4.543, 9.286], [4.645, 0.853, 9.873], [1.906, 10.106, 7.171], [2.13, 1.106, 6.595], [8.833, 1.155, 11.66], [5.07, 1.144, 6.81], [5.334, 5.141, 7.827], [4.569, 10.007, 12.481], [5.329, 8.776, 13.212], [5.77, 1.812, 10.55], [7.77, 5.919, 9.751], [7.746, 10.481, 6.197], [3.649, 1.097, 6.011], [9.071, 6.394, 5.963], [5.271, 4.837, 10.361], [7.511, 5.033, 12.214], [9.815, 1.931, 7.696], [0.899, 1.515, 5.596], [5.225, 0.946, 13.014], [9.45, 4.824, 8.025], [9.256, 0.728, 8.635], [8.181, 7.773, 8.123], [7.981, 8.925, 5.757], [5.484, 3.547, 12.571], [7.589, 1.815, 12.403], [8.751, 1.072, 5.48], [1.22, 5.996, 12.173], [7.145, 8.576, 10.465], [1.134, 3.048, 10.154], [8.645, 3.832, 20.044], [6.782, 9.06, 23.754], [8.391, 7.634, 18.718], [8.532, 6.476, 22.655], [5.03, 1.224, 22.652], [3.179, 4.952, 20.048], [5.03, 6.474, 22.656], [8.883, 2.104, 16.792], [6.899, 5.01, 19.919], [8.729, 9.079, 20.082], [10.117, 3.633, 16.311], [3.064, 1.025, 18.49], [1.529, 10.355, 24.123], [7.235, 6.041, 18.214], [-0.215, 5.067, 22.175], [1.61, 6.342, 20.483], [-0.219, 9.063, 23.754], [1.53, 6.474, 22.659], [-0.222, 10.317, 22.17], [1.485, 9.013, 20.507], [3.617, 3.39, 18.921], [3.279, 10.312, 22.168], [-0.219, 3.81, 23.756], [6.782, 2.337, 22.364], [1.528, 2.661, 24.18], [5.03, 5.753, 20.411], [8.332, 2.263, 18.75], [4.681, 6.547, 16.868], [-0.036, 4.102, 18.165], [8.532, 7.912, 24.182], [6.778, 0.933, 18.446], [5.03, 10.353, 24.125], [6.882, 10.213, 20.055], [-0.218, 7.593, 22.364], [8.46, 6.334, 20.5], [4.587, 0.457, 16.57], [8.529, 10.353, 24.129], [3.162, 10.284, 20.07], [8.532, 1.225, 22.654], [3.281, 9.06, 23.753], [-0.106, 10.262, 20.048], [1.531, 7.914, 24.183], [5.028, 0.601, 20.477], [6.402, 6.378, 14.554], [6.783, 10.31, 22.169], [3.28, 7.586, 22.367], [4.993, 3.134, 16.356], [6.48, 8.63, 18.934], [3.533, 8.686, 18.956], [4.946, 2.021, 17.889], [-0.22, 2.345, 22.361], [1.594, 2.418, 18.744], [-0.224, 6.785, 18.682], [6.782, 7.587, 22.365], [8.528, 5.103, 24.126], [1.624, 7.824, 18.852], [8.449, 1.055, 20.494], [8.714, 9.035, 17.228], [5.031, 2.661, 24.178], [3.277, 5.06, 22.173], [-0.207, 5.127, 19.954], [6.517, 3.465, 18.631], [6.778, 5.061, 22.17], [3.28, 2.338, 22.365], [5.029, 5.102, 24.128], [3.279, 3.809, 23.756], [8.532, 2.661, 24.182], [1.528, 1.226, 22.651], [0.606, 9.44, 18.252], [5.031, 7.912, 24.179], [6.781, 3.809, 23.754], [1.531, 5.104, 24.135], [6.783, 8.773, 15.698], [6.369, 4.91, 16.296], [2.446, 7.679, 16.64], [8.302, 8.703, 15.724], [2.662, 5.888, 18.217], [8.918, 5.793, 13.791], [3.127, 1.235, 14.94], [-0.12, 0.228, 16.486], [0.561, 4.721, 14.867], [2.906, 5.266, 15.769], [0.285, 4.61, 12.232], [1.261, 10.476, 14.807], [1.559, 1.1, 20.528], [8.458, 4.474, 15.575], [8.992, 9.78, 14.888], [3.173, 6.351, 16.81], [8.883, 7.313, 15.484], [1.247, 2.272, 16.655], [1.411, 3.836, 20.215], [10.273, 1.365, 18.783], [5.076, 8.888, 17.155], [1.078, 9.336, 12.829]]}, "notes_on_the_results": {"known_limit": "Where our DFT code holds a lanthanide's 4f shell in the core, it uses pslibrary's PAW files with an added f projector. That projector was set by agreement with VASP, so a repeat in VASP isn't wholly independent. "}, "run_times": ["melt and quench of 2 cells with the learned potential PET-MAD, 64 runs (166 atoms): 2,978 to 6,451 s each on 4 vCPUs (AMD EPYC, Intel Xeon).", "r²SCAN relaxation in our DFT code, 128 runs (166 atoms): 169 to 1,270 s each on 16 vCPUs (AMD EPYC, Intel Xeon).", "HSE06 single point in our DFT code, 3 runs (166 atoms): 434 to 578 s each on 16 vCPUs (AMD EPYC)."]}